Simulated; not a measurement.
{"formula": "In", "space_group": "P6_3/mmc", "property": "Bader charges", "method": {"name": "r²SCAN, with Bader's analysis of the density", "program": "our DFT code", "known_error": "In our tests on over 100 crystals, our DFT code's and VASP's mean charges of an element differed by 0.01 e in the median, and by about 0.3 e at most, in perchlorates, where our DFT code's match a calculation with all the electrons."}, "notes": ["A Bader charge is not an oxidation state: in a salt it's usually smaller, and in an alloy it also counts how the atoms share the space.", "Our own script averages the atoms' charges, and gives any maximum of the density on a bond between two like atoms of a non-metal or metalloid to those atoms.", "Electrons between the atoms, as in an electride, count as an atom's unless the density has a maximum there."], "caution": "The crystal's structure or ground state is in some doubt; see the notes after the results.", "structure": {"cell": {"a": 3.329, "c": 5.51}, "sites": [["In", "2c", "1/3", "2/3", 0.25]], "relaxed_in": "r²SCAN", "starting_structure": "a calculated one from the Open Quantum Materials Database"}, "values": {"mean_charges_e": {"In": 0.0}, "mean_basin_volumes_Å3": {"In": 26.4}}, "ground_state": {"method": "r²SCAN", "program": "our DFT code", "energy_above_hull_meV_per_atom": 14, "magnetic_order": "none"}, "notes_on_the_results": {"notes": ["The remaining notes are on the crystal's structure and ground state.", "Another structure of this formula, a measured one (COD 2100456) in space group I4/mmm, lies 13 meV per atom below the crystal."]}, "run_times": {"this_property": ["Our DFT code, r²SCAN single point with Bader charges (2 atoms, 4,800 k-points): 8 s on 4 vCPUs (AMD EPYC)."]}}